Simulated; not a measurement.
{"formula": "CuIn2GeO6", "space_group": "P1", "property": "magnetic ground state among collinear orders", "method": {"name": "r²SCAN", "program": "dft", "known_error": "On insulators without a U in our tests, it told rightly whether a magnet has a net moment or is an antiferromagnet in 124 of 135, missed measured ordered moments by 0.4 μB on average, and gave an order to 9 of 22 that really have none. Its competing phases and elements may have used any of our builds. Put on one zero, their energies agreed within 0.13 meV per atom in nine of ten, but about one magnetic run in fifty ended in another state."}, "notes": ["The moments are spins alone, and a site's is that within a sphere whose radius is about 0.4 of its atom's shortest bond.", "A label such as O1 counts that element's sites, in the structure's order."], "caution": "Some of these results are doubtful; see the notes after them.", "values": {"magnetic_order": "antiferromagnetic", "kind_of_order_is_decided_in_this_method": true, "net_moment_μB_per_formula_unit": 0.0, "site_moments_μB": {"Cu": [0.68, -0.68], "O1": [0.06, -0.06], "O2": [0.07, -0.07], "O5": [0.05, -0.05], "O6": [0.08, -0.08]}, "list_of_orders": [{"order": "the ground state's order (spins opposed in none of the Cu–Cu pairs at 5.14 Å, all at 5.30 Å and all at 5.41 Å)", "energy_meV_per_magnetic_atom": -0.8}, {"order": "parallel spins", "energy_meV_per_magnetic_atom": 0}, {"order": "spins opposed in all of the Cu–Cu pairs at 5.14 Å, none at 5.30 Å and all at 5.41 Å", "energy_meV_per_magnetic_atom": 0.1}, {"order": "spins opposed in all of the Cu–Cu pairs at 5.14 Å, all at 5.30 Å and all at 5.41 Å", "energy_meV_per_magnetic_atom": 0.4}]}, "structure": {"cell": {"a": 5.141, "b": 5.301, "c": 5.405, "alpha": 62.79, "beta": 89.8, "gamma": 61.77}, "sites": [["Cu", "1a", 0, 0, 0], ["In", "1a", 0.2142, 0.5565, 0.646], ["In", "1a", 0.7302, 0.5437, 0.1609], ["Ge", "1a", 0.5074, 0.9778, 0.5232], ["O", "1a", 0.1508, 0.0712, 0.3078], ["O", "1a", 0.297, 0.0714, 0.801], ["O", "1a", 0.423, 0.4077, 0.3387], ["O", "1a", 0.6108, 0.5302, 0.7788], ["O", "1a", 0.7792, 0.8295, 0.3109], ["O", "1a", 0.8831, 0.8172, 0.8079]], "relaxed_in": "r²SCAN", "starting_structure": "a calculated one from the Alexandria database"}, "ground_state": {"method": "r²SCAN", "program": "dft", "energy_above_hull_meV_per_atom": 78}, "notes_on_the_results": {"notes": ["By their coarse meshes of k-points, the list's energies can be several meV off.", "Spins are parallel out to 5.14 Å, and opposed in all of the Cu–Cu pairs at 5.30 Å and in all at 5.36 Å. The spins form alternating (011) layers, 4.3 Å apart.", "This is the lowest state found from nine collinear starts. The list's distances and energies, per Cu, are from rougher runs with fewer k-points, on the structure relaxed from parallel spins. With the full k-points, and relaxed only where that promised a gain, this state lies 0.8 meV per Cu below parallel spins. Relaxing this order promised next to no gain, so its structure is the one to which the parallel start relaxed. The list leaves out further states, from +0.5 up.", "Without a U, the gap in r²SCAN of a compound with moments on an open d shell can be several times too narrow."]}}